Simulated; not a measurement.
{"formula": "CuWO4", "space_group": "P-1", "property": "surface energy and band edges", "of": {"face": "(0 0 1)", "termination": "O, with Cu at 0.47 Å beneath it as cut"}, "method": {"name": "r²SCAN on a slab, with HSE06 for the band edges that are marked so", "program": "dft", "known_error": "Magnets with a gap are untested, and on ten faces of other crystals ionisation energies were on average 0.8 eV too low in r²SCAN and 0.4 eV off in HSE06, and up to 1.7 and 1.1 too low."}, "notes": ["The slab was started in the crystal's magnetic order, and no other was tried at the face.", "The band edges are the crystal's own, and leave out the face's states in the gap.", "The moments are sizes, for each element's outermost atoms, however deep those lie. Each is within a sphere whose radius is about 0.4 of its atom's shortest bond, so a change in that bond at the face changes the value by that alone.", "The cut breaks 7.3 Cu–O (1.93 Å) bonds per nm², for the two new faces together.", "The slab's atoms weren't shaken in DFT, so any distortion that orders the orbitals at the face may have been missed. In our tests with a U on six faces whose ions have a choice of orbitals, shaking lowered two surface energies, by 12 and 23%.", "The slab is bare and stoichiometric. A learned potential (PET-OMat) chose its cut and starting positions, from which r²SCAN relaxed it, with its middle held. A reconstruction may have been missed.", "The values leave out spin–orbit coupling.", "The remaining notes are on the crystal's structure and ground state.", "A crystal with this formula and space group has been made, but this one began from another, predicted structure, and needn't have the same arrangement of atoms.", "r²SCAN can choose the wrong magnetic order, or give one to a crystal that really has none."], "caution": "The crystal's structure or ground state is in some doubt; see the notes after the results.", "values": {"surface_energy_J_per_m2": 0.49, "ionisation_energy_eV": 6.62, "electron_affinity_eV": 4.95, "ionisation_energy_hse06_eV": 7.63, "electron_affinity_hse06_eV": 3.73, "gap_at_face_eV": 0.89, "empty_surface_states_below_conduction_bottom_eV": 0.78, "tensile_surface_stress_averaged_over_directions_N_per_m": 0.6, "outer_atoms_move_out_from_slab_middle_A": {"O": -0.08}, "moment_within_spheres_of_topmost_atoms_μB": {"Cu": 0.6}, "their_moment_within_spheres_in_the_crystal_μB": {"Cu": 0.67}}, "structure": {"cell": {"a": 4.912, "b": 5.89, "c": 6.534, "alpha": 74.04, "beta": 91.72, "gamma": 70.98}, "sites": [["Cu", "2i", 0.1516, 0.2895, 0.1913], ["W", "2i", 0.3284, 0.3462, 0.6414], ["O", "2i", 0.0522, 0.2828, 0.4793], ["O", "2i", 0.1513, 0.3783, 0.8838], ["O", "2i", 0.4145, 0.957, 0.2545], ["O", "2i", 0.4515, 0.4478, 0.3432]], "relaxed_in": "r²SCAN", "starting_structure": "a calculated one from the Alexandria database", "slab": {"atoms": 48, "thickness_A": 24.9, "surface_cell": {"a": 4.91, "b": 5.89, "gamma": 71.0}}}, "ground_state": {"method": "r²SCAN", "program": "dft", "energy_above_hull_meV_per_atom": 45, "magnetic_order": "antiferromagnetic"}, "notes_on_the_results": {"notes": ["The remaining notes are on the crystal's structure and ground state.", "Another structure of this formula, a measured one (COD 2101692) in space group P-1 too but with its atoms arranged differently, lies 40 meV per atom below the crystal.", "Without a U, the gap in r²SCAN of a compound with moments on an open d shell can be several times too narrow."]}, "run_times": {"this_property": ["The learned potential PET-OMat, first guess at the structure, which DFT may not use (24 atoms): 9 s on 4 vCPUs (AMD EPYC).", "The learned potential PET-OMat, screening and relaxations of candidate slabs, 4 runs: from 80 s (at most 96 atoms, 1 face) to 8.8 min (at most 96 atoms, 13 faces) on 16 vCPUs (AMD EPYC), summing to 22 min.", "r²SCAN relaxation in a fixed cell, 10 runs (spin-polarised, cell with vacuum): from 47 s (24 atoms, 12 k-points, 6 steps) to 6.5 min (120 atoms, 6 k-points, 7 steps) on 16 vCPUs (Intel Xeon), summing to 32 min.", "r²SCAN single point, 18 runs (spin-polarised): from 17 s (24 atoms, 48 k-points) to 5.7 min (120 atoms, 8 k-points, cell with vacuum) on 16 vCPUs (Intel Xeon), summing to 31 min.", "r²SCAN single point with band energies, 6 runs (spin-polarised): from 8 s (24 atoms, 24 k-points, bands at 1 k-point) to 7.0 min (120 atoms, 8 k-points, bands at 17 k-points, cell with vacuum) on 16 vCPUs (Intel Xeon), summing to 29 min.", "HSE06 single point with band energies (24 atoms, 24 k-points, bands at 6 k-points, spin-polarised): 82 s on 16 vCPUs (Intel Xeon).", "HSE06 single point, 5 runs (spin-polarised, cell with vacuum): from 2.7 min to 4.7 min (both of those: 72 atoms, 2 k-points) on 16 vCPUs (Intel Xeon), summing to 16 min.", "Together these used 35 vCPU-hours.", "These runs were for 5 cuts of its faces together."]}}